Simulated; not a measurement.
{"film": "amorphous In–Ga–Zn oxide (In:Ga:Zn = 1:3:2)", "defect": "one added H", "method": "Plane-wave PAW DFT in VASP 6.6.1, with the potentials In_d, Ga_d_GW, Zn, O and H, at 450 eV, in a periodic amorphous cell of about 72 metal atoms, made self-consistent at the one k-point (¼, ¼, ¼). Each run begins with a rough one in PBEsol, which in a charged cell gives a BRMIX warning, as it starts from neutral atoms. Every run is a single point at a structure that r²SCAN relaxed in our DFT code, in a cell that a learned potential had quenched. A defect's structure is a minimum from a search about one site. It needn't be the lowest there, nor its charge the stable one. The cell has one defect for about 100 O, and a uniform background cancels any charge. Its O are matched to the perfect film's by the least movement, which also names any vacant site, and a distance from the defect is from the nearest of that site and its H. r²SCAN and LAK are meta-GGAs, and HSE06 is a screened hybrid. A hyperfine coupling, as ESR or ENDOR sees it, is between the cell's one unpaired electron and a nucleus, with the atoms at rest, scalar relativity and no spin–orbit coupling. It has an isotropic (Fermi contact) part and a dipolar one, and its principal values include both. The core's polarisation is included for O, and left out for the metals. The nuclear g-factors are 5.586 for ¹H, −0.758 for ¹⁷O, 1.231 for ¹¹⁵In, 1.344 for ⁶⁹Ga and 0.350 for ⁶⁷Zn, from PySCF's table. An atom's spin is that within its own sphere, so the atoms' spins add up to less than one, and H's small sphere holds only about 37% of a neutral H atom's. The spread is the share of the atoms over which the spin lies, by the participation ratio of their spins' sizes. The pattern's standard deviation is that in field of all the ESR lines together, resolved splittings included, from the couplings of all the cell's In, Ga and H, taken as those isotopes, over all directions, at a g of 2 and in a much greater field. It isn't one line's width, and where one nucleus gives most of it, ESR may see separate lines. In, Ga and Zn count as bonded to O within 2.65, 2.35 and 2.5 Å, and to H within 2.45, 2.2 and 2.25, and H to O within 1.3. Sites with no such form, which can be most of them, give no value. Two sites that lead to one form count once, and a quantity is over those that have it in all its methods.", "film's_making": "The film is modelled by 8 cubic, periodic and stoichiometric cells of 168 atoms, with no surface and no hydrogen of their own. A learned potential cooled each from a melt, at 10 K/ps from 1,900 to 700 K, at no pressure. r²SCAN relaxed the cells to zero pressure, though a cube keeps a shear stress of about 1 GPa, and aged them: it put a vacancy (neutral, and +2) or a proton at each O, or a hydride beside each metal atom, relaxed, undid that and relaxed again, and kept any form that was over 0.04 eV lower with no O–O or metal–metal bond. A wider search can still find lower ones. A sputtered or ALD film isn't made so, and its structure may differ.", "known_errors": "Such a form is almost never the stable one, and many sites have none. Of about 2,100, 99% lay over the mean of the two neighbouring charges in HSE06, and a neutral H atom by 1.7 to 3.2 eV. In eight small radicals in r²SCAN, each element's largest principal values were on average within 3% of those of PySCF with all electrons. In another, whose spin lies in a p orbital of O, r²SCAN's isotropic part there was 50% too large, and HSE06's 4%. At a Zn with spin in its d shell, the core's term that is left out can exceed the isotropic coupling. In six defects' cells in r²SCAN, four k-points moved the largest isotropic coupling by at most 3%, though in three the gap closed, so a larger cell, which wasn't tried, might not hold the electron so. LAK's and HSE06's values are at r²SCAN's structure, and would differ at their own. No second code has repeated a film.", "lab_check": "Against the largest principal values at ten nuclei, of interstitial Zn in ZnSe, H in CaF₂, muonium in MgO and the radicals ZnH, GaO and InO, HSE06's median miss was 5%, with eight within 30%, which passes our bars of 15% and three quarters. r²SCAN's was 5%, and LAK's 6%. But the only Ga and In among them, in GaO and InO, were 46 and 68% too small in HSE06, 30 and 44% in r²SCAN, and 10 and 12% in LAK. We found no measured coupling of a vacancy, or in a film.", "summary_of": "Hyperfine couplings", "density_g/cm³": 5.48, "cells": 6, "the standard deviation of the whole ESR pattern at charge 0 (with a neutral H atom or a hole on O), in mT": {"values": 9, "how_many_of_those_are_of_a_form_that": {"relaxes to another structure in HSE06, and ionises": 5}, "mean": {"r²SCAN": 20.3, "LAK": 19.9, "HSE06": 21.7}, "standard_deviation": {"r²SCAN": 10.3, "LAK": 10.0, "HSE06": 8.8}, "least": {"r²SCAN": 7.7, "LAK": 7.0, "HSE06": 11.6}}, "¹H's isotropic coupling at an H that isn't a hydroxyl's at charge 0 (with a neutral H atom or a hole on O), in MHz": {"values": 9, "how_many_of_those_are_of_a_form_that": {"relaxes to another structure in HSE06, and ionises": 5}, "mean": {"r²SCAN": 896, "LAK": 887, "HSE06": 970}, "standard_deviation": {"r²SCAN": 289, "LAK": 298, "HSE06": 261}, "least": {"r²SCAN": 255, "LAK": 232, "HSE06": 367}}, "⁶⁷Zn's isotropic coupling at the metal with the most spin at charge 0 (with a neutral H atom or a hole on O), in MHz": {"values": 8, "how_many_of_those_are_of_a_form_that": {"relaxes to another structure in HSE06, and ionises": 5}, "mean": {"r²SCAN": -26, "LAK": -27, "HSE06": -24}, "standard_deviation": {"r²SCAN": 26, "LAK": 26, "HSE06": 27}, "least": {"LAK": -58}, "most": {"r²SCAN": 21, "LAK": 16, "HSE06": 25}}}